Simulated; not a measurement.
{"formula": "CdAl2Te4", "space_group": "I-4", "property": "point defect", "of": {"defect": "Al on Cd's site"}, "method": {"name": "DD-RSH-CAM supercell at one k-point, with the atoms held where r²SCAN+rVV10 left them after a search in PBEsol, and corrected for its size", "program": "VASP 6.6.1, with our DFT code for the band gap and the permittivities, and pydefect 0.10.1 for the correction"}, "notes": ["Charges from +1 to −1 were calculated, in a supercell of 56 atoms whose images lie 12.4 Å apart. There, at one mean-value k-point, away from Γ, VASP relaxed twelve defect structures with PBEsol, and then, with r²SCAN+rVV10, the best at each charge that the defect held. A relaxation stops, often at its first step in the second functional, once it is predicted to gain under 4 meV more in the first or 8 meV in the second, and that gain is counted. One that runs out of steps may have up to 50 meV left. The size correction (after Kumagai and Oba) uses a static permittivity of 9.5 to 9.6 by axis.", "Only the nearest neighbours are listed, so longer bonds may be left out.", "The remaining notes are on the crystal's structure and ground state.", "The gap in r²SCAN+rVV10 is typically 20 to 30% too narrow, by our tests.", "With spin–orbit coupling a gap in r²SCAN+rVV10 is usually too narrow, so it needn't be nearer the real one than the gap without."], "values": {"host_band_gap_eV": 2.89, "stable_charges": [1, -1], "further_charges_may_be_stable": true, "transition_levels": [{"charges": "+1/-1", "above_valence_band_eV": 2.36, "below_conduction_band_eV": 0.53}]}, "structure": {"cell": {"a": 6.193, "c": 11.782}, "sites": [["Cd", "2a", 0, 0, 0], ["Al", "2b", 0, 0, 0.5], ["Al", "2c", 0, 0.5, 0.25], ["Te", "8g", 0.2261, 0.2455, 0.6378]], "relaxed_in": "r²SCAN+rVV10", "starting_structure": "a calculated one from the Materials Project"}, "ground_state": {"method": "r²SCAN+rVV10", "program": "our DFT code", "energy_above_hull_meV_per_atom": 0, "magnetic_order": "none"}, "notes_on_the_results": {"notes": ["VASP then ran DD-RSH-CAM on three of the defect's structures and on the perfect cell, with the atoms held. Those are the states that were stable in r²SCAN or might become so, and the hybrid hasn't tested any other charge. The valence-band top is the perfect cell's highest level, moved by r²SCAN's step from its k-point to the true top, and the gap of 2.9 eV is DD-RSH-CAM's by our DFT code. These values leave out spin–orbit coupling, which narrows the ground state's gap by 0.26 eV. DD-RSH-CAM's share of exact exchange falls from 100% at short range to 14% at long range, which is the inverse of the crystal's electronic permittivity, and is half way between at 0.4 Å.", "As the Fermi level rises through the gap, the defect's charge goes from +1 to −1. (+1/−1) lies 2.36 eV above the valence-band top and 0.53 eV below the conduction-band bottom. It takes more than one electron at once, but there the charge 0 lies 0.08 eV higher, so near that a negative U isn't shown.", "Counting from the valence-band top, the study from r²SCAN+rVV10's energies, in HSE06's gap of 2.6 eV, has (+1/−1) at 2.22 eV. That puts (+1/−1) 0.35 eV below HSE06's conduction-band bottom.", "At a charge of +1, it has 4 Te at 2.68 Å, where Cd had 4 Te at 2.83 Å. At a charge of −1, it has 4 Te at 2.79 to 3.34 Å and 2 Al at 2.94 to 3.00 Å, where Cd had 4 Te at 2.83 Å (of which 1 Te is now 4.41 Å away), and lies 1.9 Å off the site."], "on_the_method": {"known_error": "This sort of defect wasn't checked systematically, but donors' levels deeper than 0.1 eV were 0.4 eV from measured ones on average, and anion vacancies' 0.2 eV."}}, "run_times": {"this_property": ["Our DFT code, r²SCAN DFPT permittivity and Born charges with their ground state (7 atoms, 75 k-points, 7×7×7 k-mesh for the density and further k-points of its own for the field's response): 80 s on 4 vCPUs (AMD EPYC 9R45).", "Our DFT code, RPA@r²SCAN dielectric matrix at one q-point with its ground state (7 atoms, 4 k-points, 942 empty bands, 150 eV screening cutoff): 25 s on 16 vCPUs (AMD EPYC).", "Our DFT code, DD-RSH-CAM single point (7 atoms, 4×4×4 k-mesh): 57 s on 16 vCPUs (AMD EPYC).", "Our DFT code, DD-RSH-CAM's screened stand-in single point with band energies (7 atoms, 4×4×4 k-mesh, bands at 2 k-points): 57 s on 16 vCPUs (Intel Xeon).", "Our DFT code, r²SCAN single point, 2 runs (7 atoms): 9 s (4×4×4 k-mesh) and 17 s (200 k-points) on 4 vCPUs (AMD EPYC).", "Our DFT code, r²SCAN single point with band energies, 2 runs (7 atoms, 4×4×4 k-mesh): 11 s (bands at 26 k-points) and 18 s (bands at 62 k-points) on 4 vCPUs (AMD EPYC).", "Our DFT code, HSE06 single point with band energies (7 atoms, 4×4×4 k-mesh, bands at 2 k-points): 56 s on 16 vCPUs (AMD EPYC).", "Our DFT code, r²SCAN single point with band energies (7 atoms, 75 k-points, bands at 4 k-points): 9 s on 4 vCPUs (Intel Xeon 6975P-C).", "Our DFT code, r²SCAN DFPT Γ-point phonons, permittivity and Born charges with their ground state (7 atoms, 75 k-points, 7×7×7 k-mesh for the density and further k-points of its own for the field's response): 2.2 min on 4 vCPUs (AMD EPYC 9R45).", "pydefect, finite-size charge corrections, 14 runs: 2 to 3 s each on 4 vCPUs, summing to 33 s.", "Its runs, timed or not, include those on the perfect crystal, and the semilocal search for the defect's structures."]}}